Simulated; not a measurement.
{"formula": "BeSnAsP", "space_group": "I2_12_12_1", "property": "band gap", "method": {"name": "HSE06, without phonons or spin–orbit coupling, but for the values that name the coupling", "program": "dft", "known_error": "In our tests on 150 semiconductors to which it gave 1 to 4 eV, HSE06 missed the measured gap by 0.3 eV on average, and was up to about 1 eV too narrow in ionic ones."}, "notes": ["HSE06's band edges were sought on its k-mesh, at points where the ground state's bands lie at or near their edges, and where its own levels pointed to a narrower gap. So a place that symmetry doesn't fix is usually taken from those bands, and is only rough.", "The change that spin–orbit coupling makes to the gap is from HSE06 made self-consistent with it.", "Coordinates of k are in the reciprocal axes of the conventional cell."], "structure": {"cell": {"a": 5.51, "b": 5.507, "c": 11.087}, "sites": [["Be", "4c", 0, 0.25, 0.132], ["Sn", "4c", 0, 0.25, 0.6268], ["As", "4b", 0.25, 0.4431, 0], ["P", "4a", 0.2026, 0, 0.25]], "relaxed_in": "r²SCAN", "starting_structure": "a calculated one from the Open Quantum Materials Database"}, "values": {"band_gap_eV": 1.38, "gap_type": "indirect", "valence_top_at": "Γ", "conduction_bottom_at": "near k = (0, 0, 0.69)", "least_direct_gap_eV": 1.55, "least_direct_gap_at": "Γ", "band_gap_with_spin_orbit_eV": 1.33, "least_direct_gap_with_spin_orbit_eV": 1.5}, "ground_state": {"method": "r²SCAN", "program": "dft", "energy_above_hull_meV_per_atom": 8, "band_gap_eV": 0.99, "band_gap_with_spin_orbit_eV": 0.95, "magnetic_order": "none"}, "run_times": {"this_property": ["HSE06 single point with band energies (8 atoms, 5×5×5 k-mesh, bands at 3 k-points): 87 s on 16 vCPUs (AMD EPYC).", "HSE06 single point (8 atoms, 3×3×3 k-mesh): 8 s on 16 vCPUs (AMD EPYC).", "HSE06+SOC single point (8 atoms, 3×3×3 k-mesh): 41 s on 16 vCPUs (AMD EPYC).", "Together these used 36 vCPU-minutes."]}}